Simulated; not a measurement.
{"step": "SiHOH* → SiOH* + H*", "face": "Mo₃Si(110)", "about": "Part of a network of reactions for the thermal atomic layer deposition of Mo3Si on itself. The slab was cut from the crystal at rev-vdW-DF2's lattice (a = 4.891 Å), and is 6.7 Å thick, with its lowest 44% of atoms held and Si outermost. In rev-vdW-DF2 it had the lowest surface energy of 15 endings of 5 low-index faces that aren't polar, each in its smallest cell, at chemical potentials midway between those of the film's equilibria with its two neighbouring solids. In rev-vdW-DF2's tests of this slab with Cl, CO and an adatom, a finer k-mesh than the energies' moved an energy of adsorption by up to 0.008 eV (0.5%), a wider cell (where the site was the same) by 0.005 eV (0.3%), and more held layers by 0.05 eV (3.1%), where the percentages are of those energies' mean size.", "method": "Plane-wave PAW DFT in our DFT code. rev-vdW-DF2 made the structures and vibrations, from starts that learned potentials proposed, and r²SCAN+rVV10, optB88-vdW and RPBE are single points on those structures. optB88-vdW is close kin to rev-vdW-DF2, so their agreement shows little, and RPBE has no dispersion, so it binds large fragments too weakly. A star marks what is adsorbed. Each fragment is alone in its cell on a clean face, where a film that grows is crowded and rough. Energies are electronic, with no zero-point energy unless they say so. The slab is Mo48Si24, with its lowest 32 atoms held, in a cell of 1.35 nm² by 22.5 Å, with a dipole correction. Its k-mesh is 2×2 shifted for structures and 3×3 shifted for energies, which are extrapolated from a Gaussian smearing of 0.2 eV. Each energy had a search for lower electronic states. rev-vdW-DF2's also tested for a magnet, and the other methods have spin only where it found one. Wavenumbers are with the slab held still, so by the reduced mass the stretch of a bond to one of its atoms is too low, by up to about half where that atom is much the lighter. Reactants and products are each at their lowest found, and apart, from runs that aren't among those timed here. Atoms count as bonded within 1.22 times the sum of their covalent radii plus 0.1 Å, and hollows of different stacking aren't told apart.", "search": "The learned potential PET-MAD began 18 scans and 40 guesses with the bonds half made, and refined the lowest, which it also tried at 24 other places. Another learned potential climbed from 32 copies of the lowest tops. DFT tried 2 of the lowest paths, and a lower one may exist. Moves between sites and conformers are taken to be faster than the step. One calculator jumped between all these structures, which is the likely cause of any warning on its trajectory's energy.", "known_errors": ["Against 15 barriers of small molecules on Ru, Rh, Ir and NiAl, derived from measurements (three are those of functionals that match molecular beams, one of them RPBE), the mean absolute error was 0.41 eV (46% of the mean size) in rev-vdW-DF2, 0.50 (55%) in r²SCAN+rVV10, 0.35 (39%) in optB88-vdW and 0.16 (18%) in RPBE. On average rev-vdW-DF2 put the 7 from the gas 0.56 eV (77%) too low, the 5 splittings on the surface 0.29 eV (31%) too low and the 3 recombinations 0.28 eV (22%) too high. In rev-vdW-DF2, 29 differences between them of over 0.2 eV (0.87 on average) were 58% off, and 86% had the right sign. So rev-vdW-DF2 missed our pass mark (0.2 eV and 25%, with differences under 50% off and 85% right in sign). RPBE met it. Trends between faces are barely tested. No measured case had a halogen, a precursor or a large ligand, or was on Mo or a silicide.", "A random 162 steps were searched again on PET-MAD alone, about three times as hard and from another seed. In rev-vdW-DF2 its top was over 0.1 eV lower (about 14% of a typical barrier) in 24, and that much higher in 11. Only 10 of the lower ones were converged saddles that lead to the products, and those were at most 0.5 eV lower.", "As a test of the program alone, VASP made r²SCAN+rVV10 single points on the same structures for 1099 steps of smaller fragments without spin. Its barriers differed from our DFT code's by a mean 0.004 eV (0.6% of their mean size), and by at most 0.03."], "outcome": "The top is a saddle that was converged on DFT's forces, with a negative curvature along its mode. DFT relaxations from its two sides gave the structures before and after it. Those could stop at 0.05 eV/Å, so either may be a shelf and no true minimum.", "top_above_the_reactants_eV": {"rev-vdW-DF2": 0.2, "r²SCAN+rVV10": 0.21, "optB88-vdW": 0.22, "RPBE": 0.21, "range": "0.02 eV, 10% of their mean size (0.02 eV without RPBE)"}, "reaction_energy_eV": {"rev-vdW-DF2": 0.28, "r²SCAN+rVV10": 0.29, "optB88-vdW": 0.33, "RPBE": 0.33, "range": "0.05 eV, 16% of their mean size (0.05 eV without RPBE)", "signs": "agree"}, "rates": {"about": "By transition-state theory, at kT/h over the highest in free energy of the top and the two sides, with no tunnelling, diffusion or count of equivalent paths. Where two fragments meet, a constant is per site, and is to be multiplied by both coverages. The adsorbate's atoms vibrate harmonically on a rigid slab, with imaginary modes and those under 50 cm⁻¹ raised to that, which understates the entropy of what is loosely bound.", "°C": [200, 300, 400], "forward": {"rev-vdW-DF2_zero_point_change_to_the_top_eV": -0.07, "rev-vdW-DF2_prefactor_over_the_top_at_300_°C_per_s": "9.2e+12", "log10_rate_constant_per_s": {"rev-vdW-DF2": [10.2, 10.7, 11.1], "r²SCAN+rVV10": [10.1, 10.7, 11.1], "optB88-vdW": [9.7, 10.3, 10.8], "RPBE": [9.6, 10.3, 10.8], "range": [0.6, 0.4, 0.3], "range_without_RPBE": [0.5, 0.4, 0.3]}}, "backward": "In every method its free energy only falls, so it's at the theory's ceiling of kT/h, about 1e13 per s."}, "in_rev-vdW-DF2": {"apart": {"SiHOH*": "Si to 2 Mo and 2 Si; H to 1 Mo", "H*": "H to 3 Mo", "SiOH*": "Si to 2 Mo and 2 Si"}, "along_the_path": {"before": {"eV_against_the_top_on_the_structures_mesh": -0.2, "parting_Si3–H4_Å": 1.72, "bonded": "Si to 2 Mo and 2 Si; H to 1 Mo"}, "top": {"eV_against_the_top_on_the_structures_mesh": 0.0, "parting_Si3–H4_Å": 2.46, "bonded": "Si to 2 Mo and 2 Si; H to 1 Mo"}, "after": {"eV_against_the_top_on_the_structures_mesh": -0.01, "parting_Si3–H4_Å": 2.73, "bonded": "Si to 2 Mo and 2 Si; H to 1 Mo and 1 Si"}}, "at_the_top": {"bonds_to_the_slab_Å": {"Si3–Mo(s)": [2.46, 2.47], "Si3–Si(s)": [2.51, 2.52], "H4–Mo(s)": [1.78]}, "own_bonds_Å": {"O1–H2": 0.97, "O1–Si3": 1.65}, "bader_charge_e": -0.31, "bader_charges_e": {"O1": -1.37, "H2": 0.58, "Si3": 0.79, "H4": -0.3}, "work_function_eV": {"clean": 4.7, "with_it": 4.52}, "d_band_centre_of_the_bonded_atoms_when_clean_eV": -0.28, "largest_move_of_a_slab_atom_Å": 0.17, "wavenumbers_cm-1": "424i 101 121 204 240 277 280 551 793 892 1596 3710", "structure_Å": "O1 0.00 0.00 3.01; H2 0.11 -0.82 3.52; Si3 -0.01 -0.18 1.37; H4 -0.95 2.08 1.12; Mo(s) 0.35 -1.71 -0.53; Mo(s) -0.43 1.43 -0.46; Si(s) -2.05 -0.79 0.01; Si(s) 1.98 0.50 0.00"}}, "notes": ["In rev-vdW-DF2, r²SCAN+rVV10, optB88-vdW, RPBE the top lies below the reactants or the products, so the barrier is only the rise to the higher of those."], "run_times": ["a search for a fragment's poses with the learned potential PET-MAD (76 atoms): 167 s on 16 vCPUs (Intel Xeon).", "a search for a step's saddles with the learned potential PET-MAD (76 atoms): 670 s on 16 vCPUs (AMD EPYC).", "rev-vdW-DF2 search for a saddle and its ends in our DFT code, with the learned potential PET-MAD choosing the steps (76 atoms): 492 s on 16 vCPUs (AMD EPYC).", "rev-vdW-DF2 relaxation of a slab in our DFT code (72 atoms): 31 s on 16 vCPUs (AMD EPYC).", "rev-vdW-DF2 single point on a slab in our DFT code, with a search for lower electronic states, 3 runs (72 to 76 atoms): 19 to 295 s each on 16 vCPUs (AMD EPYC).", "r²SCAN+rVV10 single point on a slab in our DFT code, with a search for lower electronic states, 2 runs (72 to 76 atoms): 95 to 179 s each on 16 vCPUs (AMD EPYC).", "optB88-vdW single point on a slab in our DFT code, with a search for lower electronic states, 2 runs (72 to 76 atoms): 30 to 60 s each on 16 vCPUs (AMD EPYC).", "RPBE single point on a slab in our DFT code, with a search for lower electronic states, 2 runs (72 to 76 atoms): 39 to 50 s each on 16 vCPUs (AMD EPYC).", "searches for saddles and their ends with a learned potential, and not DFT (76 atoms): 30 s on one shared H100.", "rev-vdW-DF2 force constants of an adsorbate by finite differences in our DFT code (76 atoms): 388 s on 16 vCPUs (AMD EPYC)."]}